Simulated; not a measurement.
{"step": "Zn(Me-amd)* → Zn* + Me-amd*", "abbreviations": {"Me-amd": "N,N'-dimethylacetamidinate, C4H9N2"}, "face": "Ni(111)", "about": "Part of a network of reactions for the thermal atomic layer deposition of Ni on itself. The slab was cut from the crystal at rev-vdW-DF2's lattice (a = 3.497 Å), and is 6.1 Å thick, with its lowest 50% of atoms held. It's a magnet in rev-vdW-DF2, with up to 0.7 μB on an atom, and the learned potentials that proposed its structures take no spin. In rev-vdW-DF2's tests of this slab with Cl, CO and an adatom, a finer k-mesh than the energies' moved an energy of adsorption by up to 0.01 eV (0.8%), a wider cell (where the site was the same) by 0.007 eV (0.4%), and more held layers by 0.01 eV (0.6%), where the percentages are of those energies' mean size. r²SCAN+rVV10 makes the clean slab a stronger magnet than rev-vdW-DF2 does (0.81 μB an atom against 0.65), and can stand apart on it: counted from CH₄ and H₂, it puts a C atom 0.48 eV higher, against at most 0.13 on the pure metals without spin.", "method": "Plane-wave PAW DFT in our DFT code. rev-vdW-DF2 made the structures and vibrations, from starts that learned potentials proposed, and r²SCAN+rVV10, optB88-vdW and RPBE are single points on those structures. optB88-vdW is close kin to rev-vdW-DF2, so their agreement shows little, and RPBE has no dispersion, so it binds large fragments too weakly. A star marks what is adsorbed. Each fragment is alone in its cell on a clean face, where a film that grows is crowded and rough. Energies are electronic, with no zero-point energy unless they say so. The slab is Ni64, with its lowest 32 atoms held, in a cell of 0.85 nm² by 22.5 Å, with a dipole correction. Its k-mesh is 2×2 shifted for structures and 3×3 shifted for energies, which are extrapolated from a Gaussian smearing of 0.2 eV. Each energy had a search for lower electronic states. rev-vdW-DF2's also tested for a magnet, and the other methods have spin only where it found one. Wavenumbers are with the slab held still, so by the reduced mass the stretch of a bond to one of its atoms is too low, by up to about half where that atom is much the lighter. Reactants and products are each at their lowest found, and apart, from runs that aren't among those timed here. Atoms count as bonded within 1.22 times the sum of their covalent radii plus 0.1 Å, and hollows of different stacking aren't told apart.", "search": "The learned potential PET-MAD began 32 scans, and refined the lowest, which it also tried at 24 other places. Another learned potential climbed from 32 copies of the lowest tops. DFT tried 3 of the lowest paths, and a lower one may exist. Moves between sites and conformers are taken to be faster than the step. One calculator jumped between all these structures, which is the likely cause of any warning on its trajectory's energy.", "known_errors": ["Against 15 barriers of small molecules on Ru, Rh, Ir and NiAl, derived from measurements (three are those of functionals that match molecular beams, one of them RPBE), the mean absolute error was 0.41 eV (46% of the mean size) in rev-vdW-DF2, 0.50 (55%) in r²SCAN+rVV10, 0.35 (39%) in optB88-vdW and 0.16 (18%) in RPBE. On average rev-vdW-DF2 put the 7 from the gas 0.56 eV (77%) too low, the 5 splittings on the surface 0.29 eV (31%) too low and the 3 recombinations 0.28 eV (22%) too high. In rev-vdW-DF2, 29 differences between them of over 0.2 eV (0.87 on average) were 58% off, and 86% had the right sign. So rev-vdW-DF2 missed our pass mark (0.2 eV and 25%, with differences under 50% off and 85% right in sign). RPBE met it. Trends between faces are barely tested. No measured case had a halogen, a precursor or a large ligand, or was on Mo or a silicide.", "In all 26 whole reactions that were checked against tabulated enthalpies (of metal halides, carbonyls and RuO₄), all four methods put the way from the gaseous precursor to the film too far uphill, by a mean 1.6 to 1.9 eV a molecule (47% to 57% of the mean size). Their spread doesn't show this error, and how it's shared among the steps is unknown.", "A random 162 steps were searched again on PET-MAD alone, about three times as hard and from another seed. In rev-vdW-DF2 its top was over 0.1 eV lower (about 14% of a typical barrier) in 24, and that much higher in 11. Only 10 of the lower ones were converged saddles that lead to the products, and those were at most 0.5 eV lower.", "As a test of the program alone, VASP made r²SCAN+rVV10 single points on the same structures for 1099 steps of smaller fragments without spin. Its barriers differed from our DFT code's by a mean 0.004 eV (0.6% of their mean size), and by at most 0.03."], "outcome": "The top is a saddle that was converged on DFT's forces, with a negative curvature along its mode. DFT relaxations from its two sides gave the structures before and after it. Those could stop at 0.05 eV/Å, so either may be a shelf and no true minimum.", "top_above_the_reactants_eV": {"rev-vdW-DF2": 0.16, "r²SCAN+rVV10": 0.13, "optB88-vdW": 0.23, "RPBE": 0.9, "range": "0.77 eV, 217% of their mean size (0.10 eV without RPBE)"}, "reaction_energy_eV": {"rev-vdW-DF2": -0.4, "r²SCAN+rVV10": -0.43, "optB88-vdW": -0.36, "RPBE": 0.0, "range": "0.43 eV, 145% of their mean size (0.07 eV without RPBE)", "signs": "too near zero to tell"}, "rates": {"about": "By transition-state theory, at kT/h over the highest in free energy of the top and the two sides, with no tunnelling, diffusion or count of equivalent paths. Where two fragments meet, a constant is per site, and is to be multiplied by both coverages. The adsorbate's atoms vibrate harmonically on a rigid slab, with imaginary modes and those under 50 cm⁻¹ raised to that, which understates the entropy of what is loosely bound.", "°C": [200, 300, 400], "forward": {"rev-vdW-DF2_zero_point_change_to_the_top_eV": -0.05, "rev-vdW-DF2_prefactor_over_the_top_at_300_°C_per_s": "2.9e+11", "log10_rate_constant_per_s": {"rev-vdW-DF2": [10.4, 10.6, 10.7], "r²SCAN+rVV10": [10.6, 10.8, 10.9], "optB88-vdW": [9.6, 9.9, 10.2], "RPBE": [2.5, 4.0, 5.2], "range": [8.1, 6.8, 5.7], "range_without_RPBE": [1.0, 0.9, 0.7]}}, "backward": {"rev-vdW-DF2_zero_point_change_to_the_top_eV": -0.04, "rev-vdW-DF2_prefactor_over_the_top_at_300_°C_per_s": "3.1e+11", "log10_rate_constant_per_s": {"rev-vdW-DF2": [6.0, 7.0, 7.7], "r²SCAN+rVV10": [5.9, 6.9, 7.6], "optB88-vdW": [5.7, 6.7, 7.4], "RPBE": [2.4, 4.0, 5.1], "range": [3.6, 3.0, 2.6], "range_without_RPBE": [0.3, 0.3, 0.3]}}}, "in_rev-vdW-DF2": {"apart": {"Zn(Me-amd)*": "Zn to 3 Ni; N to 1 Ni", "Zn*": "Zn to 3 Ni", "Me-amd*": "N to 1 Ni; N to 2 Ni"}, "along_the_path": {"before": {"eV_against_the_top_on_the_structures_mesh": -0.03, "parting_Zn1–N12_Å": 2.09, "bonded": "Zn to 3 Ni; N to 2 Ni; C to 1 Ni; N to 1 Ni"}, "top": {"eV_against_the_top_on_the_structures_mesh": 0.0, "parting_Zn1–N12_Å": 2.45, "bonded": "Zn to 3 Ni; N to 2 Ni; C to 1 Ni; N to 1 Ni"}, "after": {"eV_against_the_top_on_the_structures_mesh": -0.32, "parting_Zn1–N12_Å": 4.08, "bonded": "Zn to 3 Ni; N to 2 Ni (×2); C to 1 Ni"}}, "at_the_top": {"bonds_to_the_slab_Å": {"Zn1–Ni(s)": [2.34, 2.44, 2.5], "N6–Ni(s)": [1.92, 1.98], "C7–Ni(s)": [2.04], "N12–Ni(s)": [2.03]}, "own_bonds_Å": {"C2–N6": 1.48, "N6–C7": 1.44, "C7–C8": 1.51, "C7–N12": 1.39, "N12–C13": 1.47}, "bader_charge_e": -0.32, "bader_charges_e": {"Zn1": 0.3, "C2": 0.3, "N6": -0.98, "C7": 0.64, "C8": 0.01, "N12": -1.01, "C13": 0.29}, "work_function_eV": {"clean": 5.33, "with_it": 3.85}, "d_band_centre_of_the_bonded_atoms_when_clean_eV": -1.46, "moment_of_the_cell_μB": {"clean": 41.45, "with_it": 40.32}, "largest_move_of_a_slab_atom_Å": 0.16, "wavenumbers_cm-1": "68i 68 84 118 126 148 165 195 203 229 257 266 291 314 321 359 486 542 572 739 890 978 991 1026 1056 1067 1080 1115 1186 1251 1341 1377 1378 1402 1407 1413 1424 1430 1440 2822 2882 2902 2931 2955 2973 2996 2997 3029", "structure_Å": "Zn1 0.00 0.00 1.96; C2 -3.68 1.87 2.71; H3 -4.61 1.74 3.29; H4 -3.65 2.90 2.32; H5 -2.81 1.72 3.38; N6 -3.60 0.92 1.58; C7 -3.50 -0.45 1.99; C8 -4.53 -0.92 3.00; H9 -4.19 -0.70 4.03; H10 -5.48 -0.41 2.81; H11 -4.70 -2.00 2.92; N12 -2.23 -1.01 1.98; C13 -2.09 -2.25 2.75; H14 -2.30 -2.07 3.82; H15 -1.05 -2.61 2.65; H16 -2.76 -3.06 2.39; Ni(s) -0.05 1.24 -0.03; Ni(s) 1.17 -0.97 0.04; Ni(s) -1.39 -1.00 0.14; Ni(s) -4.96 1.16 0.15; Ni(s) -2.51 1.26 0.04; Ni(s) -3.83 -1.04 0.06"}}, "run_times": ["a search for a fragment's poses with the learned potential PET-MAD (80 atoms): 895 s on 16 vCPUs (Intel Xeon).", "a search for a step's saddles with the learned potential PET-MAD (80 atoms): 539 s on 16 vCPUs (AMD EPYC).", "rev-vdW-DF2 search for a saddle and its ends in our DFT code, with the learned potential PET-MAD choosing the steps, 2 runs (80 atoms): 206 to 1,157 s each on 16 vCPUs (AMD EPYC, Intel Xeon).", "rev-vdW-DF2 relaxation of a slab in our DFT code (64 atoms): 78 s on 16 vCPUs (AMD EPYC).", "rev-vdW-DF2 single point on a slab in our DFT code, with a search for lower electronic states, 3 runs (64 to 80 atoms): 145 to 589 s each on 16 vCPUs (AMD EPYC, Intel Xeon).", "r²SCAN+rVV10 single point on a slab in our DFT code, with a search for lower electronic states, 2 runs (64 to 80 atoms): 550 to 897 s each on 16 vCPUs (Intel Xeon).", "optB88-vdW single point on a slab in our DFT code, with a search for lower electronic states, 2 runs (64 to 80 atoms): 158 to 287 s each on 16 vCPUs (AMD EPYC, Intel Xeon).", "RPBE single point on a slab in our DFT code, with a search for lower electronic states, 2 runs (64 to 80 atoms): 159 to 316 s each on 16 vCPUs (AMD EPYC, Intel Xeon).", "searches for saddles and their ends with a learned potential, and not DFT (80 atoms): 16 s on one shared H100.", "rev-vdW-DF2 force constants of an adsorbate by finite differences in our DFT code, 3 runs (80 atoms): 952 to 2,184 s each on 16 vCPUs (AMD EPYC, Intel Xeon)."]}